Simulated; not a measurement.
{"formula": "KPuSn2F8", "space_group": "P-1", "property": "Bader charges", "method": {"name": "r²SCAN+U (U = 1 eV on Pu), with Bader's analysis of the density", "program": "our DFT code", "known_error": "In our tests on over 100 crystals, our DFT code's and VASP's mean charges of an element differed by 0.01 e in the median, and by about 0.3 e at most, in perchlorates, where our DFT code's match a calculation with all the electrons."}, "notes": ["A Bader charge is not an oxidation state: in a salt it's usually smaller, and in an alloy it also counts how the atoms share the space.", "Our own script averages the atoms' charges, and gives any maximum of the density on a bond between two like atoms of a non-metal or metalloid to those atoms.", "The values leave out spin–orbit coupling.", "The remaining notes are on the crystal's structure and ground state.", "With spin–orbit coupling a gap in r²SCAN+U is usually too narrow, so it needn't be nearer the real one than the gap without.", "r²SCAN+U can choose the wrong magnetic order, or give one to a crystal that really has none."], "caution": "The crystal's structure or ground state is in some doubt; see the notes after the results.", "structure": {"cell": {"a": 4.253, "b": 6.18, "c": 8.236, "alpha": 85.92, "beta": 89.67, "gamma": 90.09}, "sites": [["K", "1a", 0, 0, 0], ["Pu", "1b", 0, 0, 0.5], ["Sn", "2i", 0.4958, 0.4632, 0.2462], ["F", "2i", 0.0041, 0.3017, 0.2765], ["F", "2i", 0.0043, 0.7973, 0.2882], ["F", "2i", 0.4979, 0.7329, 0.9452], ["F", "2i", 0.4987, 0.8172, 0.5714]], "relaxed_in": "r²SCAN+U (U = 1 eV on Pu)", "starting_structure": "a calculated one from the Alexandria database"}, "values": {"mean_charges_e": {"K": 0.91, "Pu": 2.33, "Sn": 1.61, "F": -0.81}, "mean_basin_volumes_Å3": {"K": 19.8, "Pu": 18.2, "Sn": 23.1, "F": 16.0}}, "ground_state": {"method": "r²SCAN+U", "program": "our DFT code", "energy_above_hull_meV_per_atom": 74, "magnetic_order": "ferromagnetic", "kind_of_order_is_decided_in_this_method": false}, "notes_on_the_results": {"notes": ["The remaining notes are on the crystal's structure and ground state.", "The crystal's relaxation moved far from the starting structure.", "The crystal's structure is within 0.1 Å of space group P2/m.", "The ground state's moments on plutonium are the spins alone, without the orbital moments that spin–orbit coupling brings. The real moments on plutonium, and their order, may be quite different, or they may vanish.", "The magnetic order is undecided, since the lowest states are too close to rank with confidence.", "The gap depends on the order: in r²SCAN+U and on the same k-points, another state, with opposed spins and no net moment, has a gap that is 0.07 eV wider."]}, "run_times": {"this_property": ["Our DFT code, r²SCAN+U single point with Bader charges (12 atoms, 180 k-points, spin-polarised): 62 s on 16 vCPUs (Intel Xeon)."]}}